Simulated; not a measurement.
{"formula": "LaNpN3", "space_group": "Pnma", "property": "magnetic ground state among collinear orders", "method": {"name": "r²SCAN", "program": "dft", "known_error": "On compounds of Ce, Yb and the actinides in our tests, it told rightly whether a magnet has a net moment or is an antiferromagnet in 29 of 41, and gave moments to 30 of 43 that have no magnetic order."}, "notes": ["The moments are spins alone, and a site's is that within a sphere whose radius is about 0.4 of its atom's shortest bond.", "The values with spin–orbit coupling rest on a further run, with no atom moved and the spins started along c. All the others leave it out. A small change in an actinide's spin doesn't show that the coupling matters little.", "A partly filled 5f shell has several states in r²SCAN, and a calculation can end in one that is up to 0.1 eV per atom above the lowest, with another gap and another ranking of the magnetic orders.", "The moments on neptunium are the spins alone, without the orbital moment, which opposes the spin and is usually as large or larger. The real moments on neptunium, and their order, may be quite different, or they may vanish.", "The fillings of the 5f orbitals in these states weren't compared, so some of the difference between them may not be a coupling of the spins.", "r²SCAN puts the filled 5f levels of neptunium too high and the empty ones too low, so the real gap may be much wider than r²SCAN's.", "With spin–orbit coupling a gap in r²SCAN is usually too narrow, so it needn't be nearer the real one than the gap without."], "caution": "Some of these results are doubtful; see the notes after them.", "values": {"magnetic_order": "antiferromagnetic", "kind_of_order_is_decided_in_this_method": true, "net_moment_μB_per_formula_unit": 0.0, "site_moments_μB": {"Np": [1.13, -1.13]}, "with_spin_orbit": {"sizes_of_spin_moments_μB": {"Np": 1.05}}, "without_it_on_the_same_k_points": {"sizes_of_spin_moments_μB": {"Np": 1.13}}, "list_of_orders": [{"order": "the ground state's order (spins opposed in all of the Np–Np pairs at 4.21 Å, none at 5.90 Å and none at 6.00 Å)", "energy_meV_per_magnetic_atom": -34}, {"order": "spins opposed in 5/6 of the Np–Np pairs at 4.21 Å, none at 5.90 Å and none at 6.00 Å", "energy_meV_per_magnetic_atom": -27}, {"order": "spins opposed in 2/3 of the Np–Np pairs at 4.21 Å, all at 5.90 Å and all at 6.00 Å", "energy_meV_per_magnetic_atom": -24}, {"order": "spins opposed in 2/3 of the Np–Np pairs at 4.21 Å, all at 5.90 Å and none at 6.00 Å", "energy_meV_per_magnetic_atom": -23}, {"order": "parallel spins", "energy_meV_per_magnetic_atom": 0}]}, "structure": {"cell": {"a": 6.004, "b": 8.417, "c": 5.904}, "sites": [["La", "4c", 0.0397, 0.25, 0.4936], ["Np", "4a", 0, 0, 0], ["N", "4c", 0.478, 0.25, 0.5899], ["N", "8d", 0.1975, 0.5453, 0.7269]], "relaxed_in": "r²SCAN", "starting_structure": "a guess, made by putting other elements into another crystal's structure, and relaxing or resizing it with learned potentials"}, "ground_state": {"method": "r²SCAN", "program": "dft", "energy_above_hull_meV_per_atom": 0}, "notes_on_the_results": {"notes": ["By their coarse meshes of k-points, the list's energies can be several meV off.", "Spins are opposed in all of the Np–Np pairs at 4.21 Å and in none at 5.90 Å. The spins form alternating (110) layers, 2.4 Å apart. The pairs that N bridges at over 140° are Np–N–Np at 4.21 Å (151 to 153°), all opposed.", "This is the lowest state found from 19 collinear starts. The list's distances and energies, per Np, are from rougher runs with fewer k-points, on the structure relaxed from parallel spins. With the full k-points, and relaxed only where that promised a gain, this state lies 34 meV per Np below parallel spins. Relaxing this order promised next to no gain, so its structure is the one to which the parallel start relaxed. The list leaves out further states, from −22 up."]}}